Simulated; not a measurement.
{"formula": "LaYbSe3", "space_group": "Cmcm", "property": "magnetic ground state among collinear orders", "method": {"name": "r²SCAN+rVV10", "program": "dft", "known_error": "On compounds of Ce, Yb and the actinides in our tests, it told rightly whether a magnet has a net moment or is an antiferromagnet in 29 of 41, and gave moments to 30 of 43 that have no magnetic order."}, "notes": ["The moments are spins alone, and a site's is that within a sphere whose radius is about 0.4 of its atom's shortest bond.", "The values with spin–orbit coupling rest on a further run, with no atom moved and the spins started along c. All the others leave it out.", "r²SCAN binds trivalent Yb too weakly, by about 0.6 eV for each Yb atom beyond its usual error, and divalent YbCl₂ by 0.4, in our tests against measurement. It also puts Yb's filled 4f levels too high, which narrows the gap of a compound of divalent Yb or closes it.", "r²SCAN+rVV10 can give a metal moments that are too large, or that the real one lacks, and can choose the wrong order."], "caution": "Some of these results are doubtful; see the notes after them.", "structure": {"cell": {"a": 4.095, "b": 13.018, "c": 10.036}, "sites": [["La", "4c", 0, 0.2524, 0.25], ["Yb", "4a", 0, 0, 0], ["Se", "4c", 0, 0.9178, 0.25], ["Se", "8f", 0, 0.3562, 0.5634]], "relaxed_in": "r²SCAN+rVV10", "starting_structure": "a measured one from the Crystallography Open Database"}, "values": {"magnetic_order": "antiferromagnetic", "kind_of_order_is_decided_in_this_method": true, "net_moment_μB_per_formula_unit": 0.0, "site_moments_μB": {"Yb": [0.65, -0.65]}, "with_spin_orbit": {"sizes_of_spin_moments_μB": {"Yb": 0.57}}, "without_it_on_the_same_k_points": {"sizes_of_spin_moments_μB": {"Yb": 0.65}}, "list_of_orders_from_another_structure_or_filling": [{"order": "the ground state's order (spins opposed in all of the Yb–Yb pairs at 4.08 Å, all at 4.99 Å and half at 6.90 Å)", "energy_meV_per_magnetic_atom": -54}, {"order": "spins opposed in all of the Yb–Yb pairs at 4.08 Å, none at 4.99 Å and half at 6.90 Å", "energy_meV_per_magnetic_atom": -53}, {"order": "spins opposed in none of the Yb–Yb pairs at 4.08 Å, all at 4.99 Å and none at 6.90 Å", "energy_meV_per_magnetic_atom": -38}, {"order": "spins opposed in all of the Yb–Yb pairs at 4.08 Å, half at 4.99 Å and half at 6.90 Å", "energy_meV_per_magnetic_atom": -16.7}, {"order": "parallel spins", "energy_meV_per_magnetic_atom": 0}]}, "ground_state": {"method": "r²SCAN+rVV10", "program": "dft", "energy_above_hull_meV_per_atom": 34}, "notes_on_the_results": {"notes": ["By their coarse meshes of k-points, the list's energies can be several meV off.", "Learned potentials relaxed some other structures of this formula and put them higher, and DFT didn't calculate them, so one may still be lower.", "Spins are opposed in all of the Yb–Yb pairs at 4.10 Å and in all at 5.02 Å. The spins form alternating (112) layers, 3.1 Å apart.", "This is the lowest state found from ten collinear starts. The list's distances and energies, per Yb, are from rougher runs with fewer k-points, on the structure to which parallel spins first relaxed. With the two compared states relaxed and with the full k-points, this state lies 18.1 meV per Yb below parallel spins. The list leaves out further states, from −8.6 up.", "Parallel spins gain 37 meV per Yb by a distortion that changes the crystal's symmetry, to which an opposed order led, and the comparison allows for that. Much of that gain may come from another filling of the f orbitals, and not from the atoms' moves.", "The list is from before parallel spins gained 37 meV per Yb, so its differences hold much of that gain, and aren't couplings of the spins.", "With an open 4f shell on Yb, the crystal may really have a gap: in our tests r²SCAN left none in NaYbS₂, to which HSE06 gave 2.2 eV.", "Spin–orbit coupling takes the ground state's density of states at the Fermi level from 0.30 to 0.41 per eV per atom."]}}